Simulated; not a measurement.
{"formula": "ZnBeTe2", "space_group": "Pmn2_1", "property": "point defect", "of": {"defect": "interstitial H"}, "method": {"name": "r²SCAN+rVV10 supercell at one k-point, searched from several starting structures in PBEsol, corrected for its size, and set against HSE06's band edges", "program": "VASP 6.6.1, with our DFT code for the band edges and the permittivity, and pydefect 0.10.1 for the correction", "known_error": "Hydrogen's levels were 0.07 eV from measured ones on average in eight semiconductors; formation energies were 0.5 eV off for Schottky and Frenkel pairs, nearly all in halides, and a like calculation of neutral oxygen vacancies was 0.8 eV off."}, "notes": ["Charges from +1 to −1 were calculated, in a supercell of 48 atoms whose images lie 10.2 Å apart. There, at one mean-value k-point, away from Γ, VASP relaxed twelve defect structures with PBEsol, and then, with r²SCAN+rVV10, the best at each charge that the defect held. A relaxation stops, often at its first step in the second functional, once it is predicted to gain under 4 meV more in the first or 8 meV in the second, and that gain is counted. One that runs out of steps may have up to 50 meV left. The size correction (after Kumagai and Oba) uses a static permittivity of 9.2 to 9.4 by axis.", "H₂ is taken as no richer than at 1000 K and 1 bar, and all else is at 0 K.", "Only its likeliest places were calculated, so a lower one may have been missed. Only the nearest neighbours are listed, so longer bonds may be left out. HSE06 often makes so wide a gap too narrow, by a few tenths of an eV or, in the widest, by over 2 eV, so levels may lie further from one edge or both than is given, and one just inside the true gap may be missed. The edges' error also passes into the formation energies of charged states, and of those with a shallow or localised carrier.", "The remaining notes are on the crystal's structure and ground state.", "The gap in r²SCAN+rVV10 is typically 20 to 30% too narrow, by our tests.", "With spin–orbit coupling a gap in r²SCAN+rVV10 is usually too narrow, so it needn't be nearer the real one than the gap without."], "values": {"host_band_gap_eV": 2.63, "stable_charges": [1, -1], "transition_levels": [{"charges": "+1/-1", "above_valence_band_eV": 0.83, "below_conduction_band_eV": 1.8}], "formation_energy_with_fermi_level_at_valence_band_top_eV": {"+1": 1.46, "-1": 3.12}, "formation_energy_with_fermi_level_in_mid_gap_eV": 1.8, "growth_for_these_energies": {"favours_the_defect": "most", "chemical_potentials_from_elements_at_0_K_eV": {"H": -0.71}, "in_equilibrium_with": ["H₂ gas at 1000 K and 1 bar"]}}, "structure": {"cell": {"a": 4.134, "b": 8.298, "c": 5.859}, "sites": [["Zn", "2a", 0, 0.1342, 0], ["Be", "2a", 0, 0.6169, 0.0014], ["Te", "2a", 0, 0.3887, 0.2672], ["Te", "2a", 0, 0.8625, 0.229]], "relaxed_in": "r²SCAN+rVV10", "starting_structure": "a calculated one from the Alexandria database"}, "ground_state": {"method": "r²SCAN+rVV10", "program": "our DFT code", "energy_above_hull_meV_per_atom": 13, "magnetic_order": "none"}, "notes_on_the_results": {"notes": ["Aligned by the mean electrostatic potential, HSE06's valence-band top lies 0.27 eV below r²SCAN+rVV10's, and its conduction-band bottom 0.17 eV above r²SCAN+rVV10's, whose gap is 2.19 eV with the supercell's settings. These values leave out spin–orbit coupling, which narrows the ground state's gap by 0.25 eV. Unless it is said below, a deep level stays put while those edges move, so its depth changes by that edge's shift.", "The level (+1/−1) takes more than one electron at once (negative U), and there the charge 0 lies 0.33 eV higher with its hole self-trapped (and its self-interaction taken out).", "At a charge of +1, it has 1 Te at 1.73 Å and 1 Zn at 1.93 Å. At a charge of −1, it has 1 Be at 1.37 Å, and one Be atom has moved 1.2 Å towards it.", "The following capture's numbers are only for information, and aren't settled, since one of its two states is never stable. At a charge of 0 the defect can capture an electron from the conduction-band bottom, which frees 2.13 eV. The atoms then move, by 4.4 amu^½ Å in mass-weighted distance, and give 1.00 eV to phonons, so the emission peaks at 1.13 eV. Of that relaxation, 0.05 eV is the correction for the cell's size, mostly for the ions' polarisation beyond it. The motion and its forces are only those within the cell. By the forces that set off that motion, the phonons' mean energy is 36 meV, and so the Huang–Rhys factor is 27. That makes the band 0.45 eV wide at half its height in the cold, and 0.58 eV at 300 K. The two states' parabolas cross 0.32 eV up, which is the classical barrier to capture without light. Any error in HSE06's gap passes into these energies. This capture is at the level (0/−1), 0.50 eV above the valence-band top and 2.13 eV below the conduction-band bottom. That isn't among the levels above, since the state at a charge of 0 misses being stable by 0.33 eV where it comes nearest. In that state the hole traps itself. 28% of its orbital is on one H, with 31% in all on two Te and 8% on one Be nearby. The H's bond to Be, of 1.37 Å, lengthens by 0.10 Å.", "With the Fermi level at the valence-band top, the formation energy is 2.62 eV at a charge of 0. By these runs that charge is never stable."]}, "run_times": {"this_property": ["Our DFT code, r²SCAN single point, 2 runs (8 atoms): 7 s (48 k-points) and 15 s (210 k-points) on 4 vCPUs (AMD EPYC).", "Our DFT code, r²SCAN single point with band energies, 2 runs (8 atoms, 48 k-points): 13 s (bands at 18 k-points) and 26 s (bands at 87 k-points) on 4 vCPUs (AMD EPYC).", "Our DFT code, HSE06 single point with band energies (8 atoms, 64 k-points, bands at 1 k-point): 46 s on 16 vCPUs (Intel Xeon).", "Our DFT code, r²SCAN single point with band energies (8 atoms, 108 k-points, bands at 4 k-points): 11 s on 4 vCPUs (Intel Xeon).", "Our DFT code, r²SCAN DFPT Γ-point phonons, permittivity and Born charges with their ground state (8 atoms, 80 k-points, 350-point k-mesh for the density and further k-points of its own for the field's response): 74 s on 16 vCPUs (Intel Xeon).", "pydefect, finite-size charge corrections, 18 runs: 1 to 3 s each on 4 vCPUs, summing to 35 s.", "Its runs, timed or not, include those on the perfect crystal, and any on an element, but not those behind its hull of competing phases."]}}